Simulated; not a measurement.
{"formula": "Ag9BS6", "space_group": "P1", "property": "spin–orbit splittings at the band edges", "method": {"name": "r²SCAN with spin–orbit coupling", "program": "dft", "known_error": "In our tests on 11 semiconductors with no atom heavier than tellurium, r²SCAN's split-off energies were typically 5% under the measured ones (in Carrier and Wei, arXiv:cond-mat/0403409), while its gaps are usually too narrow, and its spin splittings have had only one test against measurement (Sakano et al., arXiv:1205.3005)."}, "notes": ["The bands, and so the gap, were made self-consistent with spin–orbit coupling, with no atom moved.", "Coordinates of k are in the reciprocal axes of the conventional cell.", "The remaining notes are on the crystal's structure and ground state.", "r²SCAN puts Cu's and Ag's filled d levels too high, so such a compound's gap is typically 0.6 to 1.1 eV too narrow, and can close."], "caution": "Some of these results are doubtful; see the notes after them.", "values": {"r²SCAN_gap_without_the_coupling_eV": 0.66, "r²SCAN_gap_with_the_coupling_eV": 0.63, "valence_top_at": "near k = (−0.15, 0.02, 0.17)", "conduction_bottom_at": "Γ", "valence_spin_splitting_meV": 35, "conduction_spin_splitting_meV": 0, "conduction_spin_splitting_coefficient_α_eV_Å": 0.06}, "structure": {"cell": {"a": 7.466, "b": 7.469, "c": 7.486, "alpha": 90.58, "beta": 119.22, "gamma": 119.44}, "sites": [["Ag", "1a", 0, 0, 0], ["Ag", "1a", 0.0145, 0.2612, 0.3816], ["Ag", "1a", 0.3261, 0.1055, 0.4981], ["Ag", "1a", 0.339, 0.3267, 0.8968], ["Ag", "1a", 0.4026, 0.7879, 0.3891], ["Ag", "1a", 0.5687, 0.5844, 0.6983], ["Ag", "1a", 0.7537, 0.389, 0.4617], ["Ag", "1a", 0.8292, 0.8147, 0.4182], ["Ag", "1a", 0.8626, 0.3636, 0.8887], ["B", "1a", 0.3856, 0.8637, 0.9057], ["S", "1a", 0.1652, 0.7628, 1.0017], ["S", "1a", 0.186, 0.7625, 0.5896], ["S", "1a", 0.3651, 0.3875, 0.3179], ["S", "1a", 0.5949, 0.7522, 1.0084], ["S", "1a", 0.6025, 0.1794, 0.0273], ["S", "1a", 0.8698, 0.1226, 0.6392]], "relaxed_in": "r²SCAN", "starting_structure": "a guess, made by putting other elements into another crystal's structure, and relaxing or resizing it with learned potentials"}, "ground_state": {"method": "r²SCAN", "program": "dft", "energy_above_hull_meV_per_atom": 0, "magnetic_order": "none"}, "notes_on_the_results": {"notes": ["r²SCAN's gap with the coupling, 0.63 eV, is well under HSE06's with spin–orbit coupling, 1.17, which can make the spin splittings many times too large.", "Without the coupling, neither edge is a threefold level that lies clear of the other bands, so no split-off energy is given.", "Spins at the valence edge: the band's two branches lie 35 meV apart. The edge lies 0.154 Å⁻¹ from Γ, where time reversal makes them meet, and 42 meV higher than the band there. That is more than the splitting, so the edge has been moved by something else, and no linear coefficient describes it. Close to Γ the band's branches part by 2αk, with α of 0.41 eV Å roughly along [3 2 1], 0.12 roughly along [1 2 3], and 0.05 at right angles to both, which doesn't count as the edge's.", "Spins at the conduction edge: the band's two branches lie within 1 meV of each other. Near Γ they part by 2αk, with a linear coefficient α of 0.06 eV Å roughly along [1 −3 −3], under 0.05 roughly along [1 0 1], and next to nothing at right angles to both. The spins mix Rashba's pattern with a radial one. Their component along any one axis makes up at most 84% of their squared length, with each direction of k weighted by its splitting squared. Rashba's pattern makes up 24% of the spins' squared length, with the same weights."]}, "run_times": {"this_property": ["r²SCAN+SOC single point with band energies (16 atoms, 48 k-points, with a search for the band edges over many further k-points): 4.5 min on 16 vCPUs (Intel Xeon)."]}}